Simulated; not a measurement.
{"formula": "SrCePd2Sn4", "space_group": "Amm2", "property": "magnetic ground state among collinear orders", "method": {"name": "r²SCAN", "program": "dft", "known_error": "On compounds of Ce, Yb and the actinides in our tests, it told rightly whether a magnet has a net moment or is an antiferromagnet in 29 of 41, and gave moments to 30 of 43 that have no magnetic order. Its competing phases and elements may have used any of our builds. Put on one zero, their energies agreed within 0.13 meV per atom in nine of ten, but about one magnetic run in fifty ended in another state."}, "notes": ["The moments are spins alone, and a site's is that within a sphere whose radius is about 0.4 of its atom's shortest bond.", "The values with spin–orbit coupling rest on a further run, with no atom moved and the spins started along c. All the others leave it out. A small change in Ce's spin doesn't show that the coupling matters little.", "r²SCAN leaves the 4f electron of trivalent Ce at the Fermi level, which can make an insulator a metal. A partly filled 4f shell has several states in r²SCAN, and a calculation can end in one that is up to 0.1 eV per atom above the lowest.", "r²SCAN can give a metal moments that are too large, or that the real one lacks, and can choose the wrong order.", "The moment on Ce is the spin alone, without the orbital moment, which opposes the spin and is usually larger."], "caution": "Some of these results are doubtful; see the notes after them.", "structure": {"cell": {"a": 4.58, "b": 4.578, "c": 19.551}, "sites": [["Sr", "2a", 0, 0, 0], ["Ce", "2b", 0.5, 0, 0.2209], ["Pd", "2a", 0, 0, 0.7828], ["Pd", "2b", 0.5, 0, 0.4305], ["Sn", "2a", 0, 0, 0.3577], ["Sn", "2a", 0, 0, 0.6509], ["Sn", "2b", 0.5, 0, 0.5663], ["Sn", "2b", 0.5, 0, 0.8565]], "relaxed_in": "r²SCAN", "starting_structure": "a calculated one from the Open Quantum Materials Database"}, "values": {"magnetic_order": "antiferromagnetic", "kind_of_order_is_decided_in_this_method": false, "net_moment_μB_per_formula_unit": 0.0, "site_moments_μB": {"Ce": [1.08, -1.08]}, "with_spin_orbit": {"sizes_of_spin_moments_μB": {"Ce": 1.07}}, "without_it_on_the_same_k_points": {"sizes_of_spin_moments_μB": {"Ce": 1.08}}, "list_of_orders": [{"order": "the ground state's order (spins opposed in all of the Ce–Ce pairs at 4.57 Å, all at 4.59 Å and half at 10.03 Å)", "energy_meV_per_magnetic_atom": -4.1}, {"order": "spins opposed in none of the Ce–Ce pairs at 4.57 Å, all at 4.59 Å and none at 10.03 Å", "energy_meV_per_magnetic_atom": -2.6}, {"order": "spins opposed in none of the Ce–Ce pairs at 4.57 Å, all at 4.59 Å and all at 10.03 Å", "energy_meV_per_magnetic_atom": -2.4}, {"order": "spins opposed in all of the Ce–Ce pairs at 4.57 Å, none at 4.59 Å and half at 10.03 Å", "energy_meV_per_magnetic_atom": -1.2}, {"order": "parallel spins", "energy_meV_per_magnetic_atom": 0}]}, "ground_state": {"method": "r²SCAN", "program": "dft", "energy_above_hull_meV_per_atom": 5}, "notes_on_the_results": {"notes": ["By their coarse meshes of k-points, the list's energies can be several meV off.", "The magnetic order is undecided, since the lowest states are too close to rank with confidence. One of them has a net moment of 1.1 μB per formula unit, and the values are for another. Spins are opposed in all of the Ce–Ce pairs at 4.58 Å and in none at 6.48 Å. The spins form alternating (111) layers, 3.2 Å apart.", "This is the lowest state found from seven collinear starts. The list's distances and energies, per Ce, are from rougher runs with fewer k-points, on the structure relaxed from parallel spins. With the two compared states relaxed and with the full k-points, this state lies 3.5 meV per Ce below parallel spins. The list leaves out further states, from −0.8 up."]}}